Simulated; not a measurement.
{"formula": "Ni2MnSn", "space_group": "Fm-3m", "property": "surface energy and work function", "of": {"face": "(1 0 0)", "terminations": ["2 Ni, with MnSn at 1.50 Å beneath it as cut", "MnSn, with 2 Ni at 1.50 Å beneath it as cut"]}, "method": {"name": "r²SCAN on a slab", "program": "dft", "known_error": "In our r²SCAN tests on four faces of Fe and Ni, work functions were 0.25 to 1.0 eV too low, and Fe's mean surface energy matched measurement; other magnets' are untested."}, "notes": ["Those differ slightly, which adds to the error of any difference between the runs, and can by itself fail a check.", "The slab was started in the crystal's magnetic order, and no other was tried at the face.", "The surface stress is rough: in our test on one face of a metal, it went from 0.8 to 1.9 N/m with the mesh and the thickness.", "The moments are sizes, for each element's outermost atoms, however deep those lie. Each is within a sphere whose radius is about 0.4 of its atom's shortest bond, so a change in that bond at the face changes the value by that alone.", "The cut breaks 22.1 Ni–Mn (2.61 Å), 22.1 Ni–Sn (2.61 Å), 11.0 Mn–Sn (3.01 Å) and 11.0 Ni–Ni (3.01 Å) bonds per nm², for the two new faces together.", "The slab's two sides differ, so its energy and stress are their means, and any pair of numbers is in the order of the terminations.", "The slab is bare and stoichiometric. A learned potential (PET-OMat) chose its cut and starting positions, from which r²SCAN relaxed it, with its middle held. A reconstruction may have been missed, and no other thickness was tried.", "The values leave out spin–orbit coupling.", "The remaining notes are on the crystal's structure and ground state.", "r²SCAN can give a metal moments that are too large, or that the real one lacks, and can choose the wrong order."], "structure": {"cell": {"a": 6.019}, "sites": [["Ni", "8c", 0.25, 0.25, 0.25], ["Mn", "4a", 0, 0, 0], ["Sn", "4b", 0.5, 0.5, 0.5]], "relaxed_in": "r²SCAN", "starting_structure": "a measured one from the Crystallography Open Database", "slab": {"atoms": 16, "thickness_A": 12.0, "surface_cell": {"a": 4.26, "b": 4.26, "gamma": 90.0}}}, "values": {"mean_surface_energy_J_per_m2": 1.81, "work_function_eV": [4.37, 4.17], "mean_tensile_surface_stress_averaged_over_directions_N_per_m": 2.0, "outer_atoms_move_out_from_slab_middle_A": [{"Ni": -0.13}, {"Mn": -0.05, "Sn": 0.08}], "moment_within_spheres_of_topmost_atoms_μB": [{"Mn": 3.75}, {"Mn": 4.09}], "their_moment_within_spheres_in_the_crystal_μB": [{"Mn": 3.84}, {"Mn": 3.84}]}, "ground_state": {"method": "r²SCAN", "program": "dft", "energy_above_hull_meV_per_atom": 11, "magnetic_order": "ferromagnetic"}, "notes_on_the_results": {"notes": ["Another cut of this face gives 1.84 J/m²."]}, "run_times": {"this_property": ["The learned potential PET-OMat, first guess at the structure, which DFT may not use (4 atoms): 10 s on 4 vCPUs (AMD EPYC).", "The learned potential PET-OMat, screening and relaxations of candidate slabs, 3 runs (at most 96 atoms): from 28 s (1 face) to 2.5 min (8 faces) on 16 vCPUs (AMD EPYC), summing to 3.5 min.", "r²SCAN relaxation in a fixed cell, 2 runs (spin-polarised, cell with vacuum, 4 steps): 81 s (20 atoms, 54 k-points) and 98 s (12 atoms, 81 k-points) on 4 vCPUs.", "r²SCAN relaxation in a fixed cell, 3 runs (spin-polarised, cell with vacuum): from 27 s (16 atoms, 81 k-points, 4 steps) to 88 s (32 atoms, 45 k-points, 5 steps) on 16 vCPUs (AMD EPYC), summing to 2.7 min.", "r²SCAN single point (20 atoms, 117 k-points, spin-polarised, cell with vacuum): 27 min on 4 vCPUs (Intel Xeon Platinum 8488C).", "r²SCAN single point, 4 runs (spin-polarised): from 40 s (12 atoms, 169 k-points, cell with vacuum) to 97 s (4 atoms, 3,627 k-points) on 4 vCPUs, summing to 4.3 min.", "r²SCAN single point, 5 runs (spin-polarised): from 41 s (16 atoms, 169 k-points, cell with vacuum) to 2.7 min (8 atoms, 2,002 k-points) on 16 vCPUs (AMD EPYC), summing to 7.9 min.", "Together these used 6.0 vCPU-hours.", "These runs were for 5 cuts of its faces together."]}}